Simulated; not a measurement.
{"formula": "Sr3BiSe4", "space_group": "I4/mmm", "property": "optical response and colour of a metal", "method": {"name": "r²SCAN+rVV10", "program": "dft", "known_error": "In our tests on 21 metals, its reflectance near 633 nm missed the measured one by 4 percentage points in the median, but by 19 to 28 in copper, TiN and AuAl₂, and in an earlier test by 38 in VN."}, "notes": ["The spectrum is that of independent particles, without local fields or spin–orbit coupling. The free electrons' damping isn't calculated, but taken as 0.1 eV. The transitions between bands are smeared by 0.1 eV, and their lifetimes, which would smooth peaks and dips, are left out.", "A reflectance is a flat surface's at normal incidence, and the colour is that of its mirror reflection in daylight. They and ε are means over polarisations. The film is free-standing and has that mean ε, and the sunlight is AM1.5G. The sphere is far smaller than the wavelength, and a value for a range is a mean over photon energy. The dip is the lowest clear local minimum from 390 to 750 nm, and its place is only rough.", "The lowest plasmon is taken as the first energy at which ε₁ rises through zero with an ε₂ under 2, or under 5 if that zero is sharp. The strongest peak of energy loss can lie far higher."], "structure": {"cell": {"a": 6.251, "c": 12.284}, "sites": [["Sr", "2a", 0, 0, 0], ["Sr", "4d", 0, 0.5, 0.25], ["Bi", "2b", 0, 0, 0.5], ["Se", "4c", 0, 0.5, 0], ["Se", "4e", 0, 0, 0.2541]], "relaxed_in": "r²SCAN+rVV10", "starting_structure": "a calculated one from the Alexandria database"}, "values": {"unscreened_plasma_energy_of_free_electrons_eV": 4.13, "least_unscreened_plasma_energy_over_polarisations_eV": 0.14, "polarisation_of_plasmon_and_onset": "across c", "lowest_plasmon_eV": 2.15, "interband_onset_eV": null, "width_of_clear_window_above_plasmon_eV": 0.74, "reflectance_percent": {"450 nm": 16, "550 nm": 9, "633 nm": 60, "650 nm": 62}, "permittivity_at_633_nm": {"ε1": 1.9, "ε2": 0.25}, "dip_in_reflectance": {"wavelength_nm": 530, "reflectance_percent": 9}, "interband_ε2": {"0.5 eV": 0.65, "0.75 eV": 0.23, "1 eV": 0.15, "1.25 eV": 0.08, "1.5 eV": 0.04, "2 eV": 0.02, "3 eV": 0.98, "5 eV": 4.6}, "colour_CIELAB": {"L*": 55, "a*": 47, "b*": 15, "C*": 50}, "sunlight_absorbed_by_an_opaque_piece_percent": 49, "daylight_through_a_10_nm_film_percent": 96, "width_of_hyperbolic_range_eV": 1.8, "absorption_of_a_small_sphere_in_water_um2_per_um3": {"400 to 700 nm": 8.4, "700 to 1350 nm": 30}, "mean_interband_ε2_from_800_to_2500_nm": 0.18}, "ground_state": {"method": "r²SCAN+rVV10", "program": "dft", "energy_above_hull_meV_per_atom": 79, "magnetic_order": "none"}, "notes_on_the_results": {"notes": ["The free electrons' plasma energy is 4.13 eV (5.1 across c and 0.1 along c). The plasmon is given for light polarised across c, where the crystal conducts best. With the transitions between bands, the lowest plasmon lies at 2.15 eV, where that polarisation's ε₁ rises through zero and ε₂, with the free electrons' part, is 0.27. By axis, the lowest plasmons are: 2.15 eV across c and none under 8 eV (a zero at 5.55 eV is too damped) along c.", "Up to 8 eV, the mean ε₂ of the transitions between bands has local peaks of 13 at 3.9 eV and 6.6 at 6.3 eV. For light polarised across c, the ε₂ of the transitions between bands is already over 1 at 0.3 eV, the lowest energy that is looked at, so no onset is given. But it falls under 1 higher up. Counting only energies below 5 eV, it stays there longest from 0.49 eV, and that stretch ends at 2.89 eV. It stays under 1 from the plasmon up to 2.89 eV, which is a clear window of 0.74 eV.", "At 633 nm, by axis, ε is −1.4 + 0.35i across c and 8.3 + 0.04i along c. Depending on the polarisation, it reflects 78% across c and 24% along c, a contrast of 54 points.", "Between 0.5 and 5 eV, a small sphere of it in water absorbs with its most prominent peak at 1.73 eV, where its cross-section for each volume is 237 μm² per μm³ and ε is −3.5 + 0.51i for the polarisation that absorbs most. The sphere's plasmon needs ε₁ near −3.5 and a small ε₂.", "From 0.3 eV, the lowest energy that is looked at, to 2.10 eV the crystal is hyperbolic: ε₁ is negative for one polarisation and positive for another, and in both larger in size than ε₂. The loss matters least at 1.32 eV, where ε is −9.9 + 1.2i across c and 7.5 + 0.06i along c. Its upper end is set by the negative ε₁, and just beyond it ε is −0.27 + 0.29i across c."]}, "run_times": {"this_property": ["r²SCAN+rVV10 single point with independent-particle optics (8 atoms, 245 k-points, 136 bands, k·p interpolation between the k-points): 53 s on 4 vCPUs (AMD EPYC)."]}}